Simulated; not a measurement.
{"formula": "Y4RuPd3", "space_group": "P4/mmm", "property": "optical response and colour of a metal", "method": {"name": "r²SCAN", "program": "dft", "known_error": "In our tests on 21 metals, its reflectance near 633 nm missed the measured one by 4 percentage points in the median, but by 19 to 28 in copper, TiN and AuAl₂, and in an earlier test by 38 in VN."}, "notes": ["The spectrum is that of independent particles, without local fields or spin–orbit coupling. The free electrons' damping isn't calculated, but taken as 0.1 eV. The transitions between bands are smeared by 0.1 eV, and their lifetimes, which would smooth peaks and dips, are left out.", "A reflectance is a flat surface's at normal incidence, and the colour is that of its mirror reflection in daylight. They and ε are means over polarisations. The film is free-standing and has that mean ε, and the sunlight is AM1.5G. The sphere is far smaller than the wavelength, and a value for a range is a mean over photon energy.", "The lowest plasmon is taken as the first energy at which ε₁ rises through zero with an ε₂ under 2, or under 5 if that zero is sharp. The strongest peak of energy loss can lie far higher. Over 8 eV ε₁ often grazes zero, so the plasmon can be many eV wide, and another zero could have counted. Its energy hasn't been tested against measurement."], "values": {"unscreened_plasma_energy_of_free_electrons_eV": 5.01, "least_unscreened_plasma_energy_over_polarisations_eV": 4.67, "polarisation_of_plasmon_and_onset": "along c", "lowest_plasmon_eV": 11.35, "interband_onset_eV": null, "reflectance_percent": {"450 nm": 41, "550 nm": 52, "633 nm": 57, "650 nm": 58}, "permittivity_at_633_nm": {"ε1": -5.3, "ε2": 12}, "interband_ε2": {"0.5 eV": 43, "0.75 eV": 34, "1 eV": 32, "1.25 eV": 27, "1.5 eV": 17, "2 eV": 11, "3 eV": 6.9, "5 eV": 8.5}, "plasmonic_quality_−ε1/ε2_at_633_nm": 0.45, "colour_CIELAB": {"L*": 77, "a*": 0, "b*": 12, "C*": 12}, "sunlight_absorbed_by_an_opaque_piece_percent": 39, "daylight_through_a_10_nm_film_percent": 39, "width_of_hyperbolic_range_eV": 0.0, "absorption_of_a_small_sphere_in_water_um2_per_um3": {"400 to 700 nm": 27, "700 to 1350 nm": 5.6}, "mean_interband_ε2_from_800_to_2500_nm": 30}, "structure": {"cell": {"a": 3.449, "c": 14.05}, "sites": [["Y", "2g", 0, 0, 0.1178], ["Y", "2g", 0, 0, 0.3735], ["Ru", "1c", 0.5, 0.5, 0], ["Pd", "1d", 0.5, 0.5, 0.5], ["Pd", "2h", 0.5, 0.5, 0.2488]], "relaxed_in": "r²SCAN", "starting_structure": "a calculated one from the Alexandria database"}, "ground_state": {"method": "r²SCAN", "program": "dft", "energy_above_hull_meV_per_atom": 15, "magnetic_order": "none"}, "notes_on_the_results": {"notes": ["The free electrons' plasma energy is 5.01 eV (4.7 across c and 5.6 along c). The plasmon is given for light polarised along c, where the crystal conducts best. That polarisation's ε₁ first rises through zero at 2.75 eV, but with an ε₂ of 6.0 that is too damped to count as a plasmon. The lowest zero that is sharp, or has little loss, is the plasmon at 11.35 eV.", "Up to 8 eV, the mean ε₂ of the transitions between bands has a local peak of 9.5 at 4.1 eV. For light polarised along c, the ε₂ of the transitions between bands is already over 1 at 0.3 eV, the lowest energy that is looked at, so no onset is given. A clear window, in which it stays under 1 just above the plasmon, is looked for only where the plasmon lies under 5 eV.", "At 633 nm, depending on the polarisation, it reflects 56% across c and 59% along c, a contrast of 2 points by the unrounded values.", "Between 0.5 and 5 eV, a small sphere of it in water absorbs with its most prominent peak at 3.12 eV, where its cross-section for each volume is 37 μm² per μm³ and ε is −0.31 + 6.8i for the polarisation that absorbs most. By 5 eV that cross-section has risen further, to 51. The sphere's plasmon needs ε₁ near −3.5 and a small ε₂.", "From 5.35 eV to 5.89 eV, ε₁ is negative for one polarisation and positive for another, and that is the widest of several such stretches. But to count as hyperbolic it has to be larger in size than ε₂ in both, and no such range is 0.05 eV wide. Within that stretch it comes nearest at 5.65 eV, where ε is −1.6 + 9.1i across c and 1.5 + 8.7i along c."]}, "run_times": {"this_property": ["r²SCAN single point with independent-particle optics (8 atoms, 507 k-points, 148 bands, k·p interpolation between the k-points): 1.9 min on 4 vCPUs (AMD EPYC)."]}}